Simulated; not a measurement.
{"what": "Modifying a surface, as before an etch: H replaced by Cl, on diamond(111), with one H on each top C atom", "coverage": "12 exchanges in the cell, which is 13.7 per nm², or 3/4 for each (1×1) cell of the unreconstructed face", "series": "The coverage changes, through 1, 4, 8, 12 and 16 in the cell.", "method": "Plane-wave PAW DFT in our DFT code, with a smooth cutoff centred on 570 eV, a Γ-centred 3×3 mesh, a dipole correction, and Gaussian smearing of 0.02 eV, extrapolated to zero. Slabs and gases were relaxed in r²SCAN+rVV10. RPBE, rev-vdW-DF2 and HSE06 are single points on the r²SCAN+rVV10 structures and lattice, and of those only rev-vdW-DF2 has dispersion. The cell keeps the untreated lattice, so a modified layer can be strained. Energies have no zero-point, thermal or spin–orbit terms, and none is a barrier. Each slab's energy had a search for lower electronic states, spin-polarised ones included (a lighter one in HSE06). Each gas is the lowest of a few shapes, in each functional's own lowest spin, which needn't be the measured ground state.", "starting_surface": "C₉₆H₃₂, over 87.7 Å². The slab was cut from the bulk crystal, with 3 bilayers and an H-capped back. The lowest bilayer and its H are held.", "search": "Basin hopping with short anneals, on the learned potentials PET-MAD-XS and PET-MAD-S (1.6), which have no spin, tried 16,909 structures, with the added atoms on the surface, in its bonds and beneath it. From the lowest, 200 more were tried on another learned potential. In at least one round the lowest there didn't count, as part of its layer had come off or stood too high. The lowest structures at a lower coverage (repeated at other sites), at a neighbouring coverage (after a further search) and with other added elements were also tried here, first on a learned potential. The surface's own atoms could move, but none was added or lost beyond the exchange, which fixes only the net composition. A structure didn't count if a molecule had come off (but for a hydride that hydrogen bonds hold), if two like added atoms had bonded, if one lay among the held atoms, or if it stood over 6 Å above the starting top. DFT calculated 18 of them and relaxed 8, with PET-MAD-S choosing the optimiser's steps. The lowest in this cell needn't be the real surface's form, nor one that it can reach.", "known_errors": "This kind's check against measurements passed for structures, and missed for energies and levels. In r²SCAN+rVV10, 25 bond lengths of adatoms on metals, Si and Ge were off by a mean 1.3% (0.03 Å), and the commonest site was right in all 30 layers, though for I on Ni(100) the lowest structure was a rebuilt one, and not the measured overlayer. It overbound H, O, Cl and I on metals by a mean 12% of the bond to the free atom (0.41 eV in 14 cases, against a mark of 8%), and by 28% in the four with a halogen. On those 14, rev-vdW-DF2 erred by 12% and RPBE by 5%. They take the lowest calculated coverage, which can be below the measured one. In r²SCAN+rVV10, eight changes of a work function, ionisation energy or electron affinity were off by a mean 38% (0.51 eV, against a mark of 25%), and 11 of 12 measured signs were right. The largest error was 87% (2.6 eV), for O on diamond, where the search found a rebuilt layer that the real surface needn't have. No binding energy was checked on a semiconductor. Against nine measured enthalpies of reactions among main-group gases, the bare electronic energies were off by a mean 2% (0.16 eV) in r²SCAN+rVV10, 8% in RPBE, 5% in rev-vdW-DF2 and 2% in HSE06. Against four of tungsten's fluorides, which also lack spin–orbit coupling, r²SCAN+rVV10 overbound by a mean 7% (0.9 eV). Removal energies haven't been checked against measurements, and aren't etch rates. They can jump by several eV between coverages, with how well the hole heals. Of about 1,600 whose remaining atoms another calculation also reached, a fifth were over 10% lower with the rest in its lowest known form. RPBE's removal energies can be far below the others'. In one test each on Si, TiN and HfO₂, relaxing the slabs in RPBE at its own volume raised them by 1, 5 and 19% (up to 0.65 eV), which closed under a fifth of that difference. A second search, twice as hard and from another seed, ended over 0.05 eV a cell above or below the first in 3 of 78 plain overlayers, and in 33 of 76 rebuilt layers. Those 33 differed by a median 3% of the mean reaction energy (0.04 eV), and four by over 10%. On the same structures and one k-point, VASP differed from our DFT code by a mean 0.7% in both 173 reaction energies (0.01 eV) and 100 removal energies (0.03 eV).", "lowest_structure_in_r²SCAN+rVV10": "The added atoms lie on the surface, and break none of its back bonds. Formed, and still on the surface: 2 HCl.", "reaction_energies_eV (negative is downhill)": [{"reaction": "H(surface) + HCl(g) → Cl(surface) + H₂(g)", "mean_from_the_starting_surface": {"r²SCAN+rVV10": 2.11, "RPBE": 2.5, "rev-vdW-DF2": 2.03, "HSE06": 2.45}, "methods_on_its_sign": "they agree", "mean_from_8_to_12_in_the_cell": {"r²SCAN+rVV10": 3.79, "RPBE": 4.06, "rev-vdW-DF2": 3.73, "HSE06": 4.15}}, {"reaction": "H(surface) + 1/2 Cl₂(g) → Cl(surface) + 1/2 H₂(g)", "mean_from_the_starting_surface": {"r²SCAN+rVV10": 1.15, "RPBE": 1.59, "rev-vdW-DF2": 1.17, "HSE06": 1.47}, "methods_on_its_sign": "they agree"}], "taking_off_an_atom": {"about": "The energy to take one atom of the surface into the gas, alone or with ligands from within 5 Å. PET-MAD-S ranked up to 12 unlike atoms that have enough within that reach, mostly with only their own and the nearest others, and DFT relaxed what the easiest of those left behind. That had no further search, so each value is an upper bound on its reaction's energy in this cell. A lone atom was taken from a modified site. Bonds and moves are net changes, since a like atom can drop into the hole. Only these products were tried.", "from_this_surface": [{"leaves_as": "CCl(g)", "its_unpaired_electrons_in_r²SCAN+rVV10": 1, "energy_eV": {"r²SCAN+rVV10": 5.73, "RPBE": 3.91, "rev-vdW-DF2": 5.48, "HSE06": 5.7}, "methods_on_the_sign": "they agree", "bonds_cut": {"C–C": 3, "C–Cl": 1}, "its_ligands": "It had none of its 1 ligand, and took 1 from other atoms.", "atoms_tried": 12, "largest_move_of_the_rest_Å": 1.78, "doubts": ["Some of these results are doubtful; see the notes after them."], "notes_on_the_results": {"doubts": ["In rev-vdW-DF2 the program warned of: unconfirmed state."]}}, {"leaves_as": "CCl₂(g)", "its_unpaired_electrons_in_r²SCAN+rVV10": 0, "energy_eV": {"r²SCAN+rVV10": 3.9, "RPBE": 1.47, "rev-vdW-DF2": 3.76, "HSE06": 3.67}, "methods_on_the_sign": "they agree", "bonds_cut": {"C–C": 3, "C–Cl": 2}, "its_ligands": "It had none of its 2 ligands, and took 2 from other atoms.", "atoms_tried": 12, "largest_move_of_the_rest_Å": 1.78, "doubts": ["Some of these results are doubtful; see the notes after them."], "notes_on_the_results": {"doubts": ["In r²SCAN+rVV10 the program warned of: unconfirmed state.", "In RPBE the program warned of: unconfirmed state.", "In rev-vdW-DF2 the program warned of: unconfirmed state."]}}, {"leaves_as": "CCl₄(g)", "its_unpaired_electrons_in_r²SCAN+rVV10": 0, "energy_eV": {"r²SCAN+rVV10": 1.1, "RPBE": -1.5, "rev-vdW-DF2": 1.07, "HSE06": 0.49}, "methods_on_the_sign": "they disagree, though the two with dispersion agree", "bonds_cut": {"C–C": 3, "Cl–H": 1, "C–Cl": 2}, "net_bonds_gained_by_the_rest": {"C–H": 1}, "its_ligands": "It had 1 of its 4 ligands, and took 3 from other atoms.", "atoms_tried": 12, "largest_move_of_the_rest_Å": 2.18, "doubts": ["Some of these results are doubtful; see the notes after them."], "notes_on_the_results": {"doubts": ["In r²SCAN+rVV10 the program warned of: unconfirmed state.", "In RPBE the program warned of: unconfirmed state.", "In rev-vdW-DF2 the program warned of: unconfirmed state."]}}], "from_the_starting_surface": [{"leaves_as": "CH(g)", "its_unpaired_electrons_in_r²SCAN+rVV10": 1, "energy_eV": {"r²SCAN+rVV10": 11.48, "RPBE": 10.68, "rev-vdW-DF2": 11.51, "HSE06": 11.79}, "methods_on_the_sign": "they agree", "bonds_cut": {"C–C": 3}, "its_ligands": "It had 1 of its 1 ligand already.", "atoms_tried": 2, "largest_move_of_the_rest_Å": 0.11}]}, "the_modified_layer": {"about": "All in r²SCAN+rVV10, as means over each group. For the surface's own atoms, two numbers are the values before and after the modification. Bonds are judged by distance. A back bond joins two of the starting surface's atoms, other than H and terminal groups, and counts as broken once it's 25% longer or another atom has gone into it. ICOHP (more negative for a stronger covalent bond, and not a bond energy) and the bond order ICOBI come from our DFT code's own, still provisional projection, and compare only between bonds of the same elements. Bader's charges are left out where their basins are in doubt. Löwdin's depend on the projection, and show only trends.", "added_atoms": [{"atoms": "10 Cl, bonded to 1 C", "height_over_those_Å": 1.77, "Bader_charge_e": -0.19, "Löwdin_charge_e": 0.02, "Cl–C": {"length_Å": 1.814, "range_Å": [1.78, 1.87], "ICOHP_eV": -7.57, "ICOBI": 0.94}}, {"atoms": "2 Cl, bonded to 1 H", "height_over_those_Å": 1.15, "Bader_charge_e": -0.31, "Löwdin_charge_e": -0.19, "Cl–H": {"length_Å": 1.287, "ICOHP_eV": -7.88, "ICOBI": 0.9}}], "lowest_and_highest_added_atom_over_the_starting_top_Å": [0.65, 3.41], "mean_distance_to_the_nearest_like_added_atom_Å": {"Cl": 2.85}, "the_surface's_atoms": [{"atoms": "10 C, bonded to 1 Cl of the added atoms", "rise_Å": 0.05, "Bader_charge_e": [0.02, 0.12], "change_of_Löwdin_charge_e": 0.18, "back_bonds_an_atom": {"before": 3.0, "kept": 3.0}, "kept_back_bonds": {"to": "C", "length_Å": [1.532, 1.541], "ICOHP_eV": [-10.78, -10.69], "ICOBI": [0.967, 0.953]}}], "broken_back_bonds_in_the_cell": 0, "held_by_hydrogen_bonds_alone": {"HCl": 2}, "the_cell's_net_and_summed_absolute_moments_μB": {"after": [0.0, 2.9]}}, "levels_eV": {"about": "The edges are the highest filled and lowest empty levels on the mesh, from the vacuum over the top face. The whole slab's are often states of its untreated back, so the upper half's take only levels with a third or more of their weight above about the starting slab's middle, and can jump by 1 eV or more as a level crosses that share. They are a thin slab's, which may be surface states, and aren't the bulk's ionisation energy or electron affinity.", "edges": {"r²SCAN+rVV10": {"before": {"whole_slab": [-3.81, -0.7], "upper_half": [-3.81, -0.7]}, "after": {"whole_slab": [-6.06, -4.36], "upper_half": [-6.05, -4.36]}}, "HSE06": {"before": {"whole_slab": [-4.24, -0.72], "upper_half": [-4.24, -0.72]}, "after": {"whole_slab": [-6.54, -4.22], "upper_half": [-6.54, -4.06]}}}, "rise_of_the_vacuum_level_over_the_held_atoms'_potential": {"r²SCAN+rVV10": 3.41, "RPBE": 3.28, "rev-vdW-DF2": 3.16, "HSE06": 3.51}}, "other_structures": {"others_that_r²SCAN+rVV10_relaxed_to_within_0.01_to_0.2_eV_a_cell": 0}, "structure": {"about": "Relaxed in r²SCAN+rVV10, in Cartesian Å, and without its 48 deepest atoms.", "cell": [[10.062, 0.0, 0.0], [-5.031, 8.714, 0.0], [0.0, 0.0, 26.0]], "added": ["Cl 4.04 5.01 12.22", "Cl 3.76 0.89 12.18", "Cl 1.32 0.71 9.58", "Cl 4.82 6.97 9.57", "Cl 2.54 3.15 9.55", "Cl 8.51 0.74 9.55", "Cl -0.38 3.25 9.53", "Cl 1.19 5.64 9.51", "Cl -1.91 7.26 9.49", "Cl 5.19 2.74 9.49", "Cl 6.77 4.88 9.47", "Cl 5.83 0.13 9.46"], "others": ["H 4.57 4.46 11.18", "H 3.58 0.86 10.91", "H 3.75 5.07 8.78", "H 2.49 7.28 8.74", "C 1.26 0.73 7.80", "C 5.02 7.22 7.77", "C -0.05 2.95 7.77", "C 8.77 0.72 7.77", "C 2.51 2.94 7.77", "C -2.44 7.26 7.74", "C 1.25 5.16 7.74", "C 6.35 5.05 7.72", "C 5.05 2.88 7.71", "C 6.23 0.65 7.71", "C 3.78 5.07 7.70", "C 2.52 7.26 7.66", "C 3.77 0.73 7.60", "C 7.54 2.89 7.59", "C -1.25 5.08 7.57", "C 0.01 7.26 7.53", "C -3.76 7.97 7.33", "C -0.02 1.46 7.32", "C 1.24 3.67 7.30", "C 2.51 1.46 7.28", "C 7.52 1.43 7.27", "C 5.05 5.79 7.25", "C 3.78 7.98 7.24", "C 3.78 3.63 7.23", "C 5.02 1.43 7.21", "C -2.49 5.81 7.20", "C 6.30 3.61 7.20", "C 2.53 5.82 7.20", "C -1.28 3.64 7.19", "C -0.01 5.82 7.19", "C -1.24 8.00 7.18", "C 1.26 7.96 7.14", "C -0.01 1.46 5.71", "C -3.77 7.98 5.71", "C 1.25 3.64 5.70", "C 2.50 1.46 5.69", "C 5.05 5.80 5.68", "C 3.79 7.99 5.68", "C 3.77 3.62 5.68", "C 7.53 1.43 5.67", "C 2.52 5.81 5.66", "C 6.28 3.63 5.65", "C -2.52 5.82 5.65", "C 5.03 1.45 5.65", "C -1.26 3.63 5.64", "C -1.26 7.99 5.63", "C 0.00 5.81 5.63", "C 1.27 7.99 5.62", "C 1.25 2.19 5.18", "C 0.01 0.00 5.18", "C 8.80 2.17 5.17", "C 2.51 0.01 5.17", "C 3.78 6.53 5.17", "C 2.51 4.36 5.17", "C -3.77 6.54 5.16", "C 3.77 2.18 5.16", "C 5.03 4.35 5.16", "C 6.29 2.18 5.15", "C 0.00 4.36 5.15", "C 7.54 4.36 5.15", "C 2.52 8.71 5.15", "C -1.26 6.54 5.14", "C 5.03 0.00 5.13", "C 1.26 6.53 5.13"]}, "run_times": ["r²SCAN+rVV10 relaxation of the starting surface in our DFT code, with other functionals' single points (128 atoms): 671 s on 16 vCPUs (AMD EPYC 9755).", "r²SCAN+rVV10 relaxations of a gas in our DFT code, with other functionals' single points, 7 runs (2 to 5 atoms): 29 to 1,543 s each on 8 vCPUs (AMD EPYC, Intel Xeon).", "relaxations with the treatment undone, on the learned potential PET-MAD-S (1.6): 174 s on 16 vCPUs (AMD EPYC 9755).", "r²SCAN+rVV10 relaxations of the surfaces that products leave behind, in our DFT code, with other functionals' single points, 3 runs (126 atoms): 2,692 to 12,213 s each on 16 vCPUs (AMD EPYC 9755, Intel Xeon 6975P-C).", "HSE06 single points in our DFT code, from r²SCAN+rVV10's states, 3 runs (125 to 128 atoms): 39 to 102 s each on one H100.", "a look for atoms to remove, on the learned potential PET-MAD-S (1.6): 130 s on 16 vCPUs (AMD EPYC 9755).", "basin hopping on the learned potentials PET-MAD-XS and PET-MAD-S (1.6), 3 runs (128 atoms): 4,272 to 6,793 s each on 16 vCPUs (AMD EPYC, Intel Xeon).", "random changes to structures, with no calculation: 10 s on 4 vCPUs (Intel Xeon).", "relaxations with a learned potential, and not DFT, 3 runs (128 atoms): 1 to 23 s each on one shared H100.", "r²SCAN+rVV10 relaxations of a coverage's candidates in our DFT code, with other functionals' single points (128 atoms): 4,561 s on 16 vCPUs (Intel Xeon 6975P-C)."]}